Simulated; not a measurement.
{"material": "amorphous Al₂Mg₂O₅ on InSb", "family": "amorphous insulators on silicon, germanium and other cubic channels", "design": {"channel": "InSb", "host": "Mg", "guest": "Al", "share": 0.5, "nitrogen": 0}, "what": "one periodic stack of amorphous Al₂Mg₂O₅ and InSb(001), with two interfaces", "formula": "Al50In48Mg50O137Sb40", "method": "A stack is periodic, with two abrupt interfaces on InSb(001), and has no native oxide, interlayer, hydrogen or fixed charge. Both of the channel's faces end in In. The insulator has just enough extra anions to take the electrons of the faces' cut bonds. The insulator was melted and quenched between the faces by the learned potential PET-MAD, with every mass set to 25 u, under restraints that keep the channel whole, its back bonds free of anions, the anions apart and the film unpolarised. Then r²SCAN relaxed it for up to about eight steps at one k-point, with the channel's inner planes held, and lined up the two sides by the potentials at their atoms. The insulator's edges are medians over 6 cells of the glass alone, which PET-MAD quenched and r²SCAN relaxed. They are from PBE0 with 1/ε∞ of exact exchange, in one snapshot of PET-MAD's zero-point and 300 K vibrations. The channel's edges are HSE06's at r²SCAN's lattice, with the valence edge raised as spin–orbit coupling raises r²SCAN's. The code is our DFT code, but for the channel's lattice and spin–orbit shift and the glass's ε∞, which are VASP's.", "check_against_measurements": {"summary": "This method failed its check, against internal photoemission from one group on 12 channels and photoemission from seven groups on silicon. Between channels, a change in the insulator's conduction edge over the channel's valence edge was 0.68 eV off (root mean square), where 0.5 was allowed and predicting no change gives 0.70. A change of insulator was 0.69 eV off for electrons, against 0.64, and 0.87 for holes, against 0.92. Without silica, both were about twice as far off as predicting no change. Against internal photoemission, the conduction edges of insulators other than silica lay 0.5 eV too low on silicon, on average, and 0.5 eV too high on germanium. Barriers for holes were 0.7 eV too high on average, and Al₂O₃'s and HfO₂'s on silicon 0.9 to 2.3 eV too high. Nine of the alloy channels weren't compared, SiGe among them. The channel's gap, which the barrier for electrons subtracts, is unchecked, as are the density, the permittivity and the bonds.", "properties": {}}, "caveats": ["The potential feels no long-range field, and it sets where the ions near the interface end up, and so the interface's dipole. Melting eight pairs again in r²SCAN moved their mean barriers by up to 0.7 eV, and the standard errors leave that out.", "A stack has a gap if r²SCAN gives it over 0.3 eV at its one k-point. The others are averaged in, and the mean is unsound if they are the majority.", "By our own rule, a cell is partly crystallised if its cations' strongest Bragg peak is over half a perfect crystal's. Glassy ones have 0.15 to 0.4 of it, and some lie between.", "The hybrid's gaps of these glasses can miss those of real films by about 2 eV either way. Silica's is 9.9 eV against a measured 8.9 (Afanas'ev and Stesmans, 2000)."], "caution": "Some of these results are doubtful; see the notes after them.", "against_photoemission": "This very pair wasn't compared. In the check's Al₂O₃ on InSb, the insulator's conduction edge over the channel's valence edge is 0.12 eV above one group's measured value, and the barrier for holes is 0.94 eV above what follows from that group's gap of the insulator. This design may miss by another amount.", "this_stack": {"electron_barrier_ev": 3.592, "hole_barrier_ev": 2.984, "r2scan_gap_at_one_k_point_ev": 0.937}, "mean_of_all_stacks": {"electron_barrier_ev": 3.139, "hole_barrier_ev": 3.437, "percent_with_a_gap": 90.0}, "partly_crystallised": false, "strongest_bragg_peak_of_the_cations": 0.15, "mean_atom_of_the_channel_faces": {"bonds_to_insulator_anions": 2.125, "bonds_to_insulator_cations": 0.562, "bonds_along_the_face": 0.0, "share_with_under_four_bonds": 0.0}, "largest_force_left_ev_angstrom": 0.029, "quench_ps": 14.1, "structure_from_learned_potential": {"lattice_angstrom": [[13.113, 0.0, 0.0], [0.0, 13.113, 0.0], [0.0, 0.0, 35.783]], "sites_fractional": [["In", 0.9745, 0.9798, 0.4516], ["In", 0.2465, 0.2426, 0.4571], ["In", 0.0168, 0.5247, 0.4587], ["In", 0.2331, 0.7354, 0.4496], ["In", 0.4688, 0.0184, 0.4663], ["In", 0.7545, 0.2537, 0.4562], ["In", 0.5485, 0.5491, 0.4638], ["In", 0.7638, 0.7573, 0.4568], ["Sb", 0.1236, 0.3785, 0.4148], ["Sb", 0.369, 0.1256, 0.41], ["Sb", 0.1176, 0.8737, 0.4079], ["Sb", 0.3859, 0.6215, 0.4147], ["Sb", 0.6169, 0.3794, 0.4155], ["Sb", 0.877, 0.1318, 0.4092], ["Sb", 0.6214, 0.888, 0.4143], ["Sb", 0.8747, 0.6221, 0.4111], ["In", 0.0061, 0.2573, 0.3657], ["In", 0.2479, 0.9979, 0.3649], ["In", 0.995, 0.7446, 0.3643], ["In", 0.2516, 0.5, 0.3681], ["In", 0.4997, 0.2525, 0.3663], ["In", 0.747, 0.9984, 0.3665], ["In", 0.508, 0.7568, 0.368], ["In", 0.7458, 0.4955, 0.3668], ["Sb", 0.125, 0.125, 0.3207], ["Sb", 0.375, 0.375, 0.3207], ["Sb", 0.125, 0.625, 0.3207], ["Sb", 0.375, 0.875, 0.3207], ["Sb", 0.625, 0.125, 0.3207], ["Sb", 0.875, 0.375, 0.3207], ["Sb", 0.625, 0.625, 0.3207], ["Sb", 0.875, 0.875, 0.3207], ["In", 0.0, 0.0, 0.2748], ["In", 0.25, 0.25, 0.2748], ["In", 0.0, 0.5, 0.2748], ["In", 0.25, 0.75, 0.2748], ["In", 0.5, 0.0, 0.2748], ["In", 0.75, 0.25, 0.2748], ["In", 0.5, 0.5, 0.2748], ["In", 0.75, 0.75, 0.2748], ["Sb", 0.125, 0.375, 0.229], ["Sb", 0.375, 0.125, 0.229], ["Sb", 0.125, 0.875, 0.229], ["Sb", 0.375, 0.625, 0.229], ["Sb", 0.625, 0.375, 0.229], ["Sb", 0.875, 0.125, 0.229], ["Sb", 0.625, 0.875, 0.229], ["Sb", 0.875, 0.625, 0.229], ["In", 0.0, 0.25, 0.1832], ["In", 0.25, 0.0, 0.1832], ["In", 0.0, 0.75, 0.1832], ["In", 0.25, 0.5, 0.1832], ["In", 0.5, 0.25, 0.1832], ["In", 0.75, 0.0, 0.1832], ["In", 0.5, 0.75, 0.1832], ["In", 0.75, 0.5, 0.1832], ["Sb", 0.125, 0.125, 0.1374], ["Sb", 0.375, 0.375, 0.1374], ["Sb", 0.125, 0.625, 0.1374], ["Sb", 0.375, 0.875, 0.1374], ["Sb", 0.625, 0.125, 0.1374], ["Sb", 0.875, 0.375, 0.1374], ["Sb", 0.625, 0.625, 0.1374], ["Sb", 0.875, 0.875, 0.1374], ["In", 0.9992, 0.0066, 0.089], ["In", 0.2517, 0.2459, 0.0928], ["In", 0.0012, 0.4985, 0.0935], ["In", 0.2462, 0.755, 0.0924], ["In", 0.4999, 0.0033, 0.0925], ["In", 0.7537, 0.2444, 0.0902], ["In", 0.4976, 0.5063, 0.0905], ["In", 0.7535, 0.7464, 0.0933], ["Sb", 0.1164, 0.3654, 0.0492], ["Sb", 0.3792, 0.13, 0.0463], ["Sb", 0.1409, 0.8888, 0.0438], ["Sb", 0.3735, 0.6401, 0.0451], ["Sb", 0.6368, 0.3853, 0.0474], ["Sb", 0.8711, 0.1235, 0.0377], ["Sb", 0.6279, 0.8742, 0.0516], ["Sb", 0.8833, 0.6266, 0.0485], ["In", 0.9689, 0.2864, 0.9978], ["In", 0.2996, 0.9766, 0.9976], ["In", 0.9905, 0.7751, 0.0079], ["In", 0.2481, 0.4948, 0.0114], ["In", 0.4814, 0.2901, 0.0086], ["In", 0.7528, 0.9685, 0.9987], ["In", 0.4949, 0.7749, 0.002], ["In", 0.7766, 0.4929, 0.0018], ["Mg", 0.5706, 0.4022, 0.8207], ["O", 0.2587, 0.5522, 0.8582], ["Al", 0.2043, 0.5844, 0.7311], ["O", 0.1572, 0.2776, 0.6134], ["Mg", 0.1807, 0.2941, 0.5324], ["O", 0.6922, 0.9097, 0.5906], ["Al", 0.3887, 0.0378, 0.87], ["O", 0.218, 0.7841, 0.5073], ["Al", 0.8348, 0.0079, 0.6675], ["O", 0.4462, 0.1387, 0.507], ["O", 0.8587, 0.8531, 0.9873], ["O", 0.2488, 0.0365, 0.7064], ["Al", 0.88, 0.8199, 0.9397], ["Mg", 0.396, 0.4528, 0.862], ["O", 0.1494, 0.1778, 0.4968], ["Mg", 0.8342, 0.5751, 0.732], ["Mg", 0.5488, 0.2564, 0.5826], ["O", 0.0322, 0.9568, 0.8278], ["Mg", 0.8919, 0.3742, 0.5306], ["O", 0.2798, 0.7126, 0.6165], ["Al", 0.2047, 0.3551, 0.7242], ["Mg", 0.7493, 0.2354, 0.8862], ["Al", 0.3633, 0.3778, 0.9485], ["Mg", 0.6759, 0.2809, 0.6971], ["O", 0.1858, 0.3754, 0.6763], ["O", 0.3791, 0.4126, 0.9959], ["O", 0.5215, 0.2559, 0.7085], ["Al", 0.8618, 0.6744, 0.8778], ["Al", 0.3053, 0.8796, 0.5206], ["Al", 0.8464, 0.128, 0.7411], ["O", 0.2512, 0.2997, 0.9465], ["O", 0.1243, 0.6335, 0.4751], ["O", 0.2715, 0.8952, 0.769], ["O", 0.934, 0.3183, 0.8689], ["Mg", 0.811, 0.7553, 0.786], ["Mg", 0.8268, 0.4195, 0.8486], ["O", 0.5213, 0.5578, 0.6279], ["O", 0.6133, 0.7558, 0.6755], ["O", 0.9718, 0.7618, 0.7023], ["O", 0.8528, 0.8932, 0.4781], ["O", 0.7099, 0.9536, 0.8678], ["Al", 0.2779, 0.0268, 0.7525], ["O", 0.5868, 0.7779, 0.8626], ["O", 0.4243, 0.6551, 0.6792], ["Mg", 0.0463, 0.8046, 0.8312], ["O", 0.804, 0.0094, 0.7575], ["Al", 0.6824, 0.9609, 0.7685], ["Mg", 0.9418, 0.8967, 0.5278], ["Mg", 0.7435, 0.9877, 0.4959], ["O", 0.3888, 0.6066, 0.563], ["Mg", 0.3544, 0.541, 0.657], ["O", 0.2029, 0.5807, 0.6804], ["Al", 0.624, 0.4798, 0.7346], ["O", 0.2543, 0.0008, 0.5304], ["Al", 0.5257, 0.6818, 0.6501], ["Mg", 0.611, 0.056, 0.8483], ["O", 0.6728, 0.1524, 0.57], ["Al", 0.7703, 0.0145, 0.9071], ["O", 0.1586, 0.0703, 0.6338], ["Al", 0.1259, 0.692, 0.5196], ["Al", 0.8751, 0.2237, 0.6576], ["Al", 0.9306, 0.4535, 0.6561], ["O", 0.0388, 0.4787, 0.6272], ["O", 0.3402, 0.3216, 0.7255], ["O", 0.9977, 0.7498, 0.95], ["Al", 0.444, 0.7283, 0.5663], ["Al", 0.4901, 0.1049, 0.7882], ["O", 0.4595, 0.7482, 0.7546], ["Al", 0.3784, 0.7018, 0.7209], ["O", 0.9545, 0.8025, 0.7848], ["O", 0.4271, 0.3558, 0.573], ["O", 0.6872, 0.9889, 0.9468], ["O", 0.5824, 0.5989, 0.7435], ["Al", 0.7857, 0.3523, 0.7757], ["Mg", 0.1841, 0.9987, 0.9071], ["O", 0.1224, 0.2534, 0.7304], ["O", 0.6993, 0.648, 0.5848], ["O", 0.378, 0.198, 0.6473], ["O", 0.9767, 0.1805, 0.6305], ["O", 0.6338, 0.152, 0.8879], ["Mg", 0.5281, 0.6383, 0.8614], ["O", 0.8397, 0.6959, 0.6436], ["Al", 0.0888, 0.1696, 0.766], ["O", 0.8265, 0.0133, 0.5423], ["Mg", 0.315, 0.3163, 0.6071], ["O", 0.843, 0.1303, 0.9025], ["O", 0.7932, 0.7292, 0.841], ["O", 0.4844, 0.5344, 0.8267], ["O", 0.2551, 0.0475, 0.9505], ["O", 0.879, 0.3989, 0.975], ["O", 0.0437, 0.9816, 0.5037], ["O", 0.497, 0.3378, 0.8627], ["O", 0.1432, 0.432, 0.8944], ["Al", 0.0023, 0.3219, 0.8258], ["Mg", 0.6083, 0.7425, 0.7359], ["O", 0.7968, 0.6914, 0.5105], ["O", 0.5743, 0.7764, 0.9535], ["Al", 0.6726, 0.3908, 0.5254], ["Al", 0.159, 0.4812, 0.6488], ["Mg", 0.3566, 0.8414, 0.6158], ["Al", 0.8065, 0.6068, 0.6079], ["Mg", 0.9732, 0.9589, 0.7755], ["O", 0.7524, 0.9154, 0.6808], ["O", 0.7576, 0.3752, 0.9023], ["O", 0.4105, 0.0358, 0.7598], ["O", 0.9355, 0.8905, 0.585], ["O", 0.4801, 0.1085, 0.588], ["O", 0.004, 0.7444, 0.5316], ["Mg", 0.6053, 0.9216, 0.6838], ["O", 0.9447, 0.3319, 0.6744], ["O", 0.1038, 0.8778, 0.903], ["O", 0.0779, 0.0924, 0.888], ["O", 0.5957, 0.9736, 0.5011], ["Mg", 0.0453, 0.5031, 0.5706], ["Mg", 0.491, 0.4926, 0.5726], ["O", 0.1509, 0.8783, 0.6627], ["O", 0.7528, 0.4572, 0.7471], ["O", 0.6282, 0.5777, 0.8921], ["Mg", 0.0248, 0.4795, 0.7751], ["O", 0.5538, 0.0321, 0.6525], ["O", 0.0838, 0.428, 0.8213], ["O", 0.3461, 0.9761, 0.6368], ["O", 0.8365, 0.1288, 0.6909], ["O", 0.95, 0.6026, 0.7642], ["Mg", 0.4505, 0.8898, 0.7693], ["O", 0.0619, 0.211, 0.8132], ["O", 0.9618, 0.967, 0.6661], ["O", 0.455, 0.2752, 0.9497], ["O", 0.1897, 0.0895, 0.7815], ["Al", 0.0015, 0.7203, 0.7502], ["Mg", 0.9063, 0.3928, 0.9198], ["O", 0.8011, 0.7322, 0.9173], ["O", 0.2615, 0.0043, 0.8589], ["Al", 0.7383, 0.3768, 0.6114], ["O", 0.7187, 0.5533, 0.9549], ["Mg", 0.979, 0.1923, 0.8993], ["Mg", 0.5166, 0.2323, 0.9004], ["O", 0.4218, 0.8871, 0.8234], ["O", 0.6254, 0.429, 0.6888], ["Mg", 0.0064, 0.2425, 0.5802], ["Mg", 0.9878, 0.7511, 0.592], ["O", 0.915, 0.6167, 0.5778], ["Mg", 0.5451, 0.9208, 0.9404], ["Mg", 0.4622, 0.5844, 0.7754], ["O", 0.3927, 0.7206, 0.8722], ["O", 0.9897, 0.7186, 0.8742], ["O", 0.1362, 0.6963, 0.7486], ["O", 0.5565, 0.7477, 0.5421], ["O", 0.4354, 0.9127, 0.9823], ["Al", 0.4625, 0.3095, 0.7494], ["Al", 0.184, 0.1547, 0.5979], ["O", 0.456, 0.2343, 0.788], ["Al", 0.816, 0.9533, 0.5869], ["O", 0.7323, 0.141, 0.4974], ["O", 0.5934, 0.5058, 0.5226], ["O", 0.465, 0.0938, 0.8359], ["Al", 0.1339, 0.0656, 0.5227], ["Mg", 0.3686, 0.0902, 0.5501], ["Mg", 0.4239, 0.2948, 0.5215], ["O", 0.7032, 0.8554, 0.798], ["Mg", 0.6341, 0.7813, 0.5888], ["Mg", 0.0858, 0.2631, 0.6634], ["O", 0.717, 0.3632, 0.8184], ["Mg", 0.5425, 0.8256, 0.4963], ["O", 0.2963, 0.3353, 0.4994], ["Al", 0.7896, 0.1463, 0.5448], ["O", 0.9546, 0.5248, 0.5134], ["O", 0.6157, 0.0591, 0.7921], ["O", 0.9739, 0.1073, 0.755], ["O", 0.6035, 0.3733, 0.6128], ["O", 0.8459, 0.5383, 0.8843], ["O", 0.0259, 0.298, 0.9405], ["Mg", 0.7647, 0.7704, 0.6838], ["Al", 0.1413, 0.3671, 0.9371], ["Mg", 0.5918, 0.134, 0.5222], ["O", 0.8122, 0.048, 0.6212], ["Al", 0.7022, 0.8309, 0.8463], ["O", 0.7676, 0.7107, 0.7349], ["Mg", 0.6379, 0.0454, 0.6068], ["O", 0.1935, 0.7682, 0.8364], ["O", 0.2941, 0.3542, 0.8402], ["O", 0.1749, 0.4902, 0.9589], ["O", 0.0799, 0.8958, 0.7361], ["O", 0.0545, 0.7015, 0.6362], ["O", 0.4634, 0.943, 0.8944], ["Al", 0.2254, 0.5352, 0.9126], ["Al", 0.408, 0.2828, 0.6827], ["Al", 0.9573, 0.6703, 0.6663], ["Mg", 0.1295, 0.0785, 0.8346], ["Al", 0.0796, 0.7503, 0.9102], ["O", 0.3654, 0.8356, 0.5609], ["O", 0.3517, 0.4778, 0.9168], ["Mg", 0.6643, 0.6831, 0.9308], ["O", 0.8824, 0.2344, 0.5514], ["O", 0.4195, 0.4016, 0.6592], ["Al", 0.2294, 0.9905, 0.6628], ["O", 0.1909, 0.6688, 0.9091], ["Al", 0.2664, 0.6095, 0.5857], ["O", 0.5794, 0.2935, 0.5264], ["O", 0.4014, 0.881, 0.4857], ["O", 0.9309, 0.5533, 0.6885], ["Mg", 0.3937, 0.244, 0.8399], ["O", 0.5917, 0.9036, 0.7379], ["O", 0.91, 0.3783, 0.7948], ["Al", 0.1932, 0.434, 0.8475], ["O", 0.2583, 0.4977, 0.6147], ["O", 0.3317, 0.5918, 0.7447], ["Al", 0.465, 0.8338, 0.8641], ["O", 0.758, 0.2801, 0.6459], ["Mg", 0.0139, 0.0344, 0.619], ["Mg", 0.1902, 0.7297, 0.6589], ["Al", 0.5469, 0.4403, 0.6498], ["Mg", 0.6632, 0.6441, 0.5295], ["Mg", 0.9945, 0.9675, 0.8816], ["O", 0.2796, 0.1981, 0.5673], ["O", 0.3818, 0.1595, 0.8919], ["O", 0.0485, 0.3634, 0.5495], ["Al", 0.4378, 0.0784, 0.6344], ["O", 0.7747, 0.3733, 0.4928], ["O", 0.2752, 0.775, 0.7055], ["O", 0.5365, 0.4122, 0.7639], ["O", 0.1549, 0.6102, 0.5574], ["O", 0.085, 0.1091, 0.5673], ["O", 0.8796, 0.9311, 0.9133], ["O", 0.1548, 0.4672, 0.7462], ["Mg", 0.3193, 0.1733, 0.9387], ["Al", 0.194, 0.8234, 0.7402], ["Al", 0.2639, 0.6871, 0.8644], ["O", 0.4929, 0.7634, 0.6121], ["O", 0.6135, 0.6911, 0.4746], ["Al", 0.7243, 0.5031, 0.9093], ["Mg", 0.2725, 0.8884, 0.8232], ["Al", 0.9073, 0.6434, 0.5291], ["Al", 0.0378, 0.8822, 0.6896], ["O", 0.7583, 0.4024, 0.5638], ["O", 0.7729, 0.2442, 0.7463], ["O", 0.8165, 0.4803, 0.6289]]}, "structure_after_r2scan": {"lattice_angstrom": [[13.113, 0.0, 0.0], [0.0, 13.113, 0.0], [0.0, 0.0, 35.783]], "sites_fractional": [["In", 0.9727, 0.9735, 0.4528], ["In", 0.24, 0.2329, 0.4591], ["In", 0.0163, 0.5158, 0.4572], ["In", 0.2334, 0.7283, 0.4499], ["In", 0.4643, 0.0085, 0.4669], ["In", 0.7512, 0.2466, 0.4572], ["In", 0.5491, 0.5407, 0.4648], ["In", 0.7601, 0.7485, 0.4573], ["Sb", 0.1246, 0.3715, 0.4146], ["Sb", 0.3678, 0.1221, 0.4112], ["Sb", 0.1189, 0.8701, 0.4089], ["Sb", 0.3868, 0.6168, 0.4152], ["Sb", 0.6185, 0.3758, 0.4154], ["Sb", 0.8776, 0.128, 0.4107], ["Sb", 0.6214, 0.883, 0.414], ["Sb", 0.8751, 0.6197, 0.4108], ["In", 0.0037, 0.2542, 0.3659], ["In", 0.2467, 0.9968, 0.3653], ["In", 0.9945, 0.7445, 0.3646], ["In", 0.2508, 0.4979, 0.3685], ["In", 0.4973, 0.2507, 0.3671], ["In", 0.7468, 0.9976, 0.367], ["In", 0.505, 0.7537, 0.3683], ["In", 0.7456, 0.495, 0.3669], ["Sb", 0.125, 0.125, 0.3207], ["Sb", 0.375, 0.375, 0.3207], ["Sb", 0.125, 0.625, 0.3207], ["Sb", 0.375, 0.875, 0.3207], ["Sb", 0.625, 0.125, 0.3207], ["Sb", 0.875, 0.375, 0.3207], ["Sb", 0.625, 0.625, 0.3207], ["Sb", 0.875, 0.875, 0.3207], ["In", 0.0, 0.0, 0.2748], ["In", 0.25, 0.25, 0.2748], ["In", 0.0, 0.5, 0.2748], ["In", 0.25, 0.75, 0.2748], ["In", 0.5, 0.0, 0.2748], ["In", 0.75, 0.25, 0.2748], ["In", 0.5, 0.5, 0.2748], ["In", 0.75, 0.75, 0.2748], ["Sb", 0.125, 0.375, 0.229], ["Sb", 0.375, 0.125, 0.229], ["Sb", 0.125, 0.875, 0.229], ["Sb", 0.375, 0.625, 0.229], ["Sb", 0.625, 0.375, 0.229], ["Sb", 0.875, 0.125, 0.229], ["Sb", 0.625, 0.875, 0.229], ["Sb", 0.875, 0.625, 0.229], ["In", 0.0, 0.25, 0.1832], ["In", 0.25, 0.0, 0.1832], ["In", 0.0, 0.75, 0.1832], ["In", 0.25, 0.5, 0.1832], ["In", 0.5, 0.25, 0.1832], ["In", 0.75, 0.0, 0.1832], ["In", 0.5, 0.75, 0.1832], ["In", 0.75, 0.5, 0.1832], ["Sb", 0.125, 0.125, 0.1374], ["Sb", 0.375, 0.375, 0.1374], ["Sb", 0.125, 0.625, 0.1374], ["Sb", 0.375, 0.875, 0.1374], ["Sb", 0.625, 0.125, 0.1374], ["Sb", 0.875, 0.375, 0.1374], ["Sb", 0.625, 0.625, 0.1374], ["Sb", 0.875, 0.875, 0.1374], ["In", 0.9992, 0.0063, 0.0885], ["In", 0.2503, 0.2465, 0.0923], ["In", 0.0011, 0.4987, 0.0935], ["In", 0.2464, 0.7545, 0.0919], ["In", 0.5002, 0.0031, 0.0924], ["In", 0.7528, 0.2446, 0.0901], ["In", 0.4983, 0.5047, 0.0904], ["In", 0.7523, 0.7476, 0.0932], ["Sb", 0.1136, 0.3643, 0.0485], ["Sb", 0.3782, 0.1288, 0.0459], ["Sb", 0.1388, 0.8865, 0.0429], ["Sb", 0.3722, 0.6362, 0.0445], ["Sb", 0.636, 0.3841, 0.0464], ["Sb", 0.8684, 0.1219, 0.0373], ["Sb", 0.6253, 0.8723, 0.0507], ["Sb", 0.881, 0.6253, 0.0484], ["In", 0.966, 0.2848, 0.9972], ["In", 0.2982, 0.9751, 0.9975], ["In", 0.9884, 0.7711, 0.0071], ["In", 0.2459, 0.492, 0.0102], ["In", 0.4794, 0.2885, 0.0078], ["In", 0.7527, 0.965, 0.9978], ["In", 0.4912, 0.7716, 0.0012], ["In", 0.7761, 0.4925, 0.0008], ["Mg", 0.5669, 0.3948, 0.8204], ["O", 0.2542, 0.5457, 0.8576], ["Al", 0.2026, 0.5756, 0.7322], ["O", 0.1551, 0.2747, 0.6114], ["Mg", 0.1751, 0.2848, 0.5348], ["O", 0.6857, 0.9052, 0.5907], ["Al", 0.3864, 0.0322, 0.8701], ["O", 0.2168, 0.771, 0.5075], ["Al", 0.8371, 0.9986, 0.6666], ["O", 0.4413, 0.1287, 0.5073], ["O", 0.8561, 0.8477, 0.9867], ["O", 0.2512, 0.0269, 0.706], ["Al", 0.877, 0.8124, 0.9392], ["Mg", 0.3918, 0.4467, 0.8611], ["O", 0.1429, 0.1672, 0.4981], ["Mg", 0.8298, 0.5688, 0.7324], ["Mg", 0.5447, 0.2493, 0.5833], ["O", 0.0294, 0.9483, 0.8278], ["Mg", 0.8885, 0.3662, 0.5301], ["O", 0.2775, 0.703, 0.6164], ["Al", 0.202, 0.3459, 0.7248], ["Mg", 0.7465, 0.2284, 0.8875], ["Al", 0.3609, 0.3738, 0.948], ["Mg", 0.6713, 0.2759, 0.6977], ["O", 0.1864, 0.3653, 0.6765], ["O", 0.3771, 0.4098, 0.9952], ["O", 0.518, 0.2494, 0.7081], ["Al", 0.8592, 0.6681, 0.8773], ["Al", 0.301, 0.8689, 0.5208], ["Al", 0.8427, 0.1182, 0.7404], ["O", 0.2488, 0.2957, 0.9469], ["O", 0.127, 0.6213, 0.4734], ["O", 0.2719, 0.8866, 0.7693], ["O", 0.9302, 0.3114, 0.8689], ["Mg", 0.8086, 0.7512, 0.7854], ["Mg", 0.8223, 0.4113, 0.8479], ["O", 0.5176, 0.5502, 0.6275], ["O", 0.6125, 0.7465, 0.6744], ["O", 0.9772, 0.7528, 0.7023], ["O", 0.8488, 0.8845, 0.4766], ["O", 0.7078, 0.9474, 0.8672], ["Al", 0.2748, 0.0181, 0.7525], ["O", 0.5842, 0.7716, 0.8634], ["O", 0.4231, 0.6454, 0.68], ["Mg", 0.0436, 0.7963, 0.8304], ["O", 0.799, 0.9994, 0.7557], ["Al", 0.678, 0.9533, 0.7677], ["Mg", 0.9356, 0.8755, 0.526], ["Mg", 0.7391, 0.9788, 0.4955], ["O", 0.3857, 0.5987, 0.5627], ["Mg", 0.3501, 0.5335, 0.6579], ["O", 0.2009, 0.5716, 0.6814], ["Al", 0.6214, 0.4731, 0.7348], ["O", 0.2483, 0.9894, 0.5301], ["Al", 0.5223, 0.673, 0.6504], ["Mg", 0.6095, 0.0508, 0.8479], ["O", 0.6686, 0.1411, 0.57], ["Al", 0.7685, 0.007, 0.9066], ["O", 0.1501, 0.0741, 0.6374], ["Al", 0.1256, 0.6763, 0.5186], ["Al", 0.8725, 0.2232, 0.6606], ["Al", 0.9268, 0.4462, 0.6585], ["O", 0.0356, 0.4661, 0.6294], ["O", 0.3375, 0.3138, 0.7258], ["O", 0.9946, 0.7425, 0.9498], ["Al", 0.4413, 0.7202, 0.5675], ["Al", 0.487, 0.0981, 0.7883], ["O", 0.4583, 0.7417, 0.7541], ["Al", 0.3759, 0.6939, 0.7213], ["O", 0.9529, 0.7944, 0.784], ["O", 0.4229, 0.3477, 0.5736], ["O", 0.6854, 0.9826, 0.9463], ["O", 0.5842, 0.5928, 0.7449], ["Al", 0.7823, 0.343, 0.7752], ["Mg", 0.1817, 0.9933, 0.907], ["O", 0.1192, 0.2457, 0.7314], ["O", 0.6982, 0.6399, 0.5856], ["O", 0.3741, 0.192, 0.647], ["O", 0.9716, 0.1881, 0.631], ["O", 0.6305, 0.1458, 0.888], ["Mg", 0.5245, 0.6314, 0.861], ["O", 0.8412, 0.6878, 0.6429], ["Al", 0.0845, 0.1613, 0.7663], ["O", 0.8203, 0.0026, 0.5414], ["Mg", 0.3116, 0.3108, 0.6082], ["O", 0.8403, 0.1229, 0.9027], ["O", 0.7914, 0.7251, 0.8408], ["O", 0.4814, 0.5275, 0.8265], ["O", 0.2517, 0.044, 0.9505], ["O", 0.8792, 0.399, 0.9743], ["O", 0.0382, 0.9693, 0.5051], ["O", 0.4922, 0.3318, 0.8622], ["O", 0.1401, 0.4253, 0.8941], ["Al", 0.9982, 0.3138, 0.8257], ["Mg", 0.6073, 0.7358, 0.7357], ["O", 0.7941, 0.6819, 0.5106], ["O", 0.5706, 0.7716, 0.9529], ["Al", 0.6692, 0.3818, 0.5265], ["Al", 0.1567, 0.4724, 0.6501], ["Mg", 0.35, 0.8342, 0.616], ["Al", 0.8057, 0.5971, 0.6081], ["Mg", 0.974, 0.9505, 0.7749], ["O", 0.7495, 0.9082, 0.6768], ["O", 0.7542, 0.3688, 0.9026], ["O", 0.407, 0.0294, 0.7602], ["O", 0.9144, 0.8554, 0.5797], ["O", 0.4745, 0.0994, 0.5878], ["O", 0.0029, 0.7259, 0.5287], ["Mg", 0.6033, 0.9139, 0.6824], ["O", 0.9405, 0.3279, 0.6793], ["O", 0.1014, 0.8719, 0.9038], ["O", 0.0747, 0.0853, 0.8879], ["O", 0.5909, 0.9634, 0.501], ["Mg", 0.0437, 0.4915, 0.5736], ["Mg", 0.4863, 0.4845, 0.5733], ["O", 0.1496, 0.8709, 0.6613], ["O", 0.7502, 0.4478, 0.7465], ["O", 0.6252, 0.5707, 0.8912], ["Mg", 0.0207, 0.4694, 0.7744], ["O", 0.5437, 0.019, 0.651], ["O", 0.0787, 0.4205, 0.8212], ["O", 0.3349, 0.9724, 0.6339], ["O", 0.8343, 0.1198, 0.6899], ["O", 0.9462, 0.5934, 0.7646], ["Mg", 0.448, 0.883, 0.769], ["O", 0.0579, 0.2026, 0.8134], ["O", 0.9645, 0.9622, 0.6699], ["O", 0.4526, 0.271, 0.9494], ["O", 0.185, 0.0798, 0.7812], ["Al", 1.0, 0.7094, 0.7505], ["Mg", 0.9044, 0.3904, 0.9187], ["O", 0.7987, 0.7243, 0.9171], ["O", 0.2596, 0.9982, 0.8589], ["Al", 0.7351, 0.3696, 0.6127], ["O", 0.7133, 0.5481, 0.9542], ["Mg", 0.976, 0.1855, 0.8992], ["Mg", 0.5134, 0.2271, 0.8998], ["O", 0.4208, 0.8801, 0.8233], ["O", 0.621, 0.4243, 0.6888], ["Mg", 0.9991, 0.2353, 0.5795], ["Mg", 0.9843, 0.7321, 0.591], ["O", 0.9127, 0.5984, 0.5764], ["Mg", 0.5431, 0.9163, 0.9399], ["Mg", 0.4611, 0.5777, 0.7754], ["O", 0.3892, 0.7139, 0.8719], ["O", 0.9873, 0.712, 0.874], ["O", 0.1349, 0.6865, 0.7505], ["O", 0.5546, 0.7391, 0.5434], ["O", 0.4337, 0.9104, 0.9823], ["Al", 0.4598, 0.302, 0.7493], ["Al", 0.1801, 0.1489, 0.5989], ["O", 0.4543, 0.2276, 0.7881], ["Al", 0.8128, 0.9391, 0.5856], ["O", 0.7262, 0.1318, 0.4968], ["O", 0.592, 0.4981, 0.5227], ["O", 0.4631, 0.0875, 0.8362], ["Al", 0.1274, 0.0547, 0.5244], ["Mg", 0.3628, 0.0785, 0.5504], ["Mg", 0.4165, 0.2847, 0.5231], ["O", 0.6966, 0.8475, 0.7974], ["Mg", 0.6323, 0.7732, 0.5912], ["Mg", 0.0843, 0.2584, 0.6625], ["O", 0.7128, 0.3558, 0.8176], ["Mg", 0.5377, 0.8162, 0.4976], ["O", 0.2895, 0.3265, 0.5009], ["Al", 0.7856, 0.1347, 0.5448], ["O", 0.9476, 0.5121, 0.5095], ["O", 0.6124, 0.0516, 0.7916], ["O", 0.97, 0.0987, 0.7549], ["O", 0.6002, 0.3655, 0.6133], ["O", 0.8426, 0.5318, 0.8837], ["O", 0.0231, 0.2924, 0.9405], ["Mg", 0.763, 0.7634, 0.6825], ["Al", 0.1384, 0.362, 0.9371], ["Mg", 0.5875, 0.1288, 0.5216], ["O", 0.8435, 0.0307, 0.6187], ["Al", 0.6983, 0.8245, 0.8458], ["O", 0.7673, 0.7067, 0.734], ["Mg", 0.6129, 0.031, 0.602], ["O", 0.191, 0.7616, 0.8358], ["O", 0.2895, 0.3477, 0.8397], ["O", 0.1716, 0.4857, 0.9583], ["O", 0.083, 0.888, 0.7368], ["O", 0.0542, 0.6876, 0.6352], ["O", 0.4588, 0.9362, 0.8946], ["Al", 0.2221, 0.5294, 0.9118], ["Al", 0.4035, 0.2759, 0.6829], ["Al", 0.9575, 0.6628, 0.6664], ["Mg", 0.1262, 0.071, 0.8345], ["Al", 0.0773, 0.7442, 0.9099], ["O", 0.3642, 0.8284, 0.5609], ["O", 0.3485, 0.4734, 0.9163], ["Mg", 0.6596, 0.6777, 0.9295], ["O", 0.8794, 0.2232, 0.5484], ["O", 0.4156, 0.3938, 0.6589], ["Al", 0.223, 0.986, 0.6626], ["O", 0.1886, 0.6631, 0.9086], ["Al", 0.2638, 0.5997, 0.5859], ["O", 0.5744, 0.2856, 0.5267], ["O", 0.3963, 0.8708, 0.4853], ["O", 0.9281, 0.5485, 0.6894], ["Mg", 0.3891, 0.2379, 0.8395], ["O", 0.5894, 0.8967, 0.7364], ["O", 0.9062, 0.368, 0.7942], ["Al", 0.1886, 0.4273, 0.847], ["O", 0.2544, 0.4894, 0.6153], ["O", 0.3302, 0.5841, 0.7454], ["Al", 0.4619, 0.8273, 0.8643], ["O", 0.7548, 0.274, 0.6472], ["Mg", 0.0033, 0.0415, 0.6231], ["Mg", 0.1874, 0.7207, 0.6589], ["Al", 0.5427, 0.4333, 0.6499], ["Mg", 0.6615, 0.6366, 0.5311], ["Mg", 0.9924, 0.9603, 0.8814], ["O", 0.2761, 0.1865, 0.5676], ["O", 0.3785, 0.1538, 0.8919], ["O", 0.0418, 0.3565, 0.5495], ["Al", 0.429, 0.0714, 0.6345], ["O", 0.7693, 0.3663, 0.4931], ["O", 0.2713, 0.7648, 0.7058], ["O", 0.5337, 0.4051, 0.7635], ["O", 0.153, 0.5971, 0.5572], ["O", 0.0809, 0.1008, 0.5688], ["O", 0.8768, 0.9236, 0.9129], ["O", 0.152, 0.4584, 0.7462], ["Mg", 0.3166, 0.1692, 0.9387], ["Al", 0.1937, 0.8124, 0.7416], ["Al", 0.2606, 0.6805, 0.8637], ["O", 0.4886, 0.7563, 0.613], ["O", 0.6101, 0.6849, 0.4746], ["Al", 0.721, 0.4968, 0.9088], ["Mg", 0.2713, 0.8818, 0.8235], ["Al", 0.9046, 0.6288, 0.5278], ["Al", 0.0409, 0.8743, 0.6906], ["O", 0.755, 0.3913, 0.5647], ["O", 0.7692, 0.2349, 0.7457], ["O", 0.8143, 0.472, 0.6299]]}, "definitions": "The barrier for holes is the channel's valence edge less the insulator's, and that for electrons is the insulator's conduction edge less the channel's. By our own rule, the glass's valence edge passes over one filled level for every 20 anions, which in oxides usually puts it 0.2 to 0.7 eV under the highest, and with nitrogen can put it further. Its conduction edge passes over up to as many empty levels that are spread over fewer than ten atoms.", "notes_on_the_results": {"caveats": ["The channel has next to no gap in this calculation, and any that the real one has would lower the barrier for electrons."]}, "run_times": ["r²SCAN and HSE06 on the channel's crystal in our DFT code (8 atoms): 59 s on 16 vCPUs (AMD EPYC).", "melt, quench and vibrations of the glass with PET-MAD, 6 runs (126 atoms): 1,269 to 2,663 s each on 4 vCPUs (AMD EPYC, Intel Xeon).", "r²SCAN relaxation of the glass in our DFT code, 6 runs (126 atoms): 90 to 244 s each on 16 vCPUs (AMD EPYC, Intel Xeon).", "levels of the glass in our DFT code, once with HSE06 and twice with dielectric-dependent PBE0, 6 runs (126 atoms): 185 to 324 s each on 16 vCPUs (AMD EPYC).", "melt and quench of the insulator on the channel with PET-MAD, 10 runs (325 atoms): 1,461 to 1,950 s each on 16 vCPUs (AMD EPYC, Intel Xeon).", "r²SCAN relaxation of the stack in our DFT code, 10 runs (325 atoms): 533 to 890 s each on 16 vCPUs (AMD EPYC, Intel Xeon)."]}